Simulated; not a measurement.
{"kind": "the pinning of a ferroelectric domain wall by a point defect", "material": "LiNbO₃", "phase": "the lithium niobate structure (R3c, on hexagonal axes), whose non-polar parent is R-3c", "condition": "on its own relaxed lattice", "wall": "180° wall on (11-20), the Y wall", "defect": "a vacancy of O, with a charge of +2", "site": "at (0.625, 0.875, 0.25) of the non-polar parent's rhombohedral cell", "method": "Plane-wave PAW DFT at 0 K, with no applied field and no zero-point energy, in our DFT code, whose builds are named with the runs below. The main method is r²SCAN+rVV10, on whose forces the structures were relaxed. The periodic cell has 220 sites and two walls, and is 28 Å long. Its vectors are held at the clean cell's, midway through a step. The defect repeats every 8.9 Å along the wall, one to 82 Å², and every energy is for that area. A uniform background balances its charge, with no correction. Its images make a charged sheet, whose field can attract a wall that is more polarisable than a domain. One wall was put at 4 places, 2.6 Å apart. At each, the defect began on its own site, wherever the switching had carried that, and its diffusion wasn't searched. Deep in a domain the defect lies 8.0 Å or more from either wall. Each time DFT relaxed it, the learned potential PET-MAD then relaxed 11 shaken copies, and DFT tried the lowest other forms that it found, and those from the wall's other places, if any. A wall's stated distance leaves out any slide or lean of under a fifth of a step. At its lowest place, the host's moves and any empty site count from a clean cell whose wall lies only about there, which can shift them by 0.1 Å or more. A climbing elastic band joins each place to the next. It began on the clean wall's path, and on another too where PET-MAD found a lower one from other orders of the moving rows. The values in r²SCAN, PBEsol, LDA and HSE06 are single points on the main method's structures, stretched to each one's own lattice, which tend to agree better than separate relaxations would. A step has separate humps for Li's and Nb's crossings, and the LDA's higher one can differ from the main method's, so no barrier is given in the LDA, and its energies at the bands' tops may lie under its own tops. Our DFT code's energies are on a shifted 2×2×1 k-mesh, at a cutoff of 540 eV (510 in HSE06). Its search for lower electronic states was on for each of those points, which were closed shells, without spin.", "numerical_checks": "For 55 cases in AlN, GaN and ZnO, a cell of 1.5 or 2 times the area, with longer columns, changed 54 bindings by 0.012 eV on average (7% of their mean size, and 0.15 eV at most, though some under 0.04 eV rose by half or more), and one by 0.22 eV, or 46% (GaN's N vacancy with a charge of +3, which took another form in the wider cell). But the barrier through the defect, less the clean wall's, fell in 46 of the 47 that have one, on average by about 100% of its mean size, and in nine enough to change its sign. For three defects in PbTiO₃, at 2.25 times the area, those two changes were 27% and 87%. For six at HfO₂'s Pbca wall, at twice the area, they were 7% and 104%, and for a charged vacancy the second changed sign. At another of HfO₂'s (010) walls three bindings fell by 8 to 38%, most for a charged vacancy that had held the wall partway through a step. So barriers, and such bindings, hold only for the cell that is named. Other walls of fluorites, and the niobates, hadn't been compared so. In 16 cases VASP's bindings on the same structures differed by 4% on average. Three times as many shaken copies changed none of 15 defects in AlN, HfO₂ and PbTiO₃ by over 1 meV, but shakes can miss a lower form altogether. Only fluorites can have had such starts, and the method says if they did. ", "series": ["The 180° wall on (11-20), the Y wall, in LiNbO₃, on its own relaxed lattice, with a defect at (0.625, 0.875, 0.25) of the non-polar parent's rhombohedral cell, in a supercell of 220 sites, changing the defect"], "lab_check": "No measured barrier or binding energy was found, nor any directly measured wall energy, so those are unchecked. The main method met all three marks on walls' structure, which were set beforehand. Across LiNbO₃'s Y wall Nb's shift changes by 55.5 pm, against an imaged 55 (1% more), and goes from −90% to +90% in 4.8 Å, against 2.6 to 5.2 (arXiv:1807.06525). The Y wall is 11% lower than the X wall, and is the one that real domains favour (as quoted in arXiv:1611.02059).", "frame": "The wall lies in the xy plane, with the domain A above it and B below, and a step moves it upwards, so that B grows. From the non-polar parent, A's cations are shifted against its anions towards +x, and B's towards −x, and at a 90° wall both towards +z as well. A row is a line of atoms along x.", "meanings": "The binding energy is how far the lowest of the wall's places lies below the defect deep in the domain that it prefers. It's about zero or negative for a defect that repels the wall. The highest climb is the largest rise from any place to a later one as the wall passes, where steps beyond those calculated are taken to have the clean barrier.", "binding_energy_eV": {"r²SCAN+rVV10": 0.204, "r²SCAN": 0.189, "PBEsol": 0.147, "LDA": 0.156, "HSE06": 0.174}, "energy_deep_in_B_less_that_deep_in_A_eV": {"r²SCAN+rVV10": 0.02, "r²SCAN": 0.024, "PBEsol": 0.023, "LDA": 0.017, "HSE06": 0.032}, "clean_wall's_barrier_eV": {"r²SCAN+rVV10": 0.212, "r²SCAN": 0.214, "PBEsol": 0.172}, "barrier_of_the_step_through_the_defect_upwards_and_downwards_eV": {"r²SCAN+rVV10": [0.155, 0.309], "r²SCAN": [0.157, 0.302], "PBEsol": [0.138, 0.256], "HSE06": [0.159, 0.296]}, "highest_climb_to_pass_the_defect_upwards_and_downwards_eV": {"r²SCAN+rVV10": [0.436, 0.416], "r²SCAN": [0.427, 0.403], "PBEsol": [0.342, 0.318], "HSE06": [0.425, 0.394]}, "as_the_wall_passes": {"states": ["defect deep in A", "wall 4.8 Å below the defect", "top of band 1", "wall 2.3 Å below the defect", "top of band 2", "wall 0.3 Å above the defect", "top of band 3", "wall 2.9 Å above the defect", "defect deep in B"], "energies_eV": {"r²SCAN+rVV10": [0.0, -0.02, 0.101, -0.049, 0.105, -0.204, -0.072, -0.14, 0.02], "r²SCAN": [0.0, -0.014, 0.097, -0.044, 0.113, -0.189, -0.063, -0.128, 0.024], "PBEsol": [0.0, -0.012, 0.08, -0.029, 0.109, -0.147, -0.051, -0.114, 0.023], "LDA": [0.0, -0.025, 0.08, -0.028, 0.125, -0.156, -0.058, -0.127, 0.017], "HSE06": [0.0, -0.004, 0.087, -0.038, 0.121, -0.174, -0.054, -0.115, 0.032]}}, "in_r²SCAN+rVV10": {"clean_wall_energy_mJ_per_m2": 174, "single_domain": {"lattice_Å": {"a": 5.117, "c": 13.838}, "change_of_polarisation_as_the_wall_passes_by_Berry_phases_µC_per_cm2": 165.4}, "deep_in_A": {"a vacancy of O": {"distances_of_the_nearest_counter_ions_from_the_empty_site_Å": [2.28, 2.33, 2.39, 2.4, 3.24, 3.41]}, "furthest_move_of_a_host_atom": "Nb, by 0.53 Å"}, "deep_in_B": {"a vacancy of O": {"distances_of_the_nearest_counter_ions_from_the_empty_site_Å": [2.32, 2.33, 2.36, 2.41, 3.25, 3.41]}, "furthest_move_of_a_host_atom": "Nb, by 0.48 Å"}, "at_the_lowest_of_the_wall's_places": {"a vacancy of O": {"distances_of_the_nearest_counter_ions_from_the_empty_site_Å": [2.3, 2.31, 2.32, 2.52, 2.58, 3.24]}, "furthest_move_of_a_host_atom": "Li, by 0.31 Å"}}, "from_the_last_filled_level_to_the_first_empty_one_on_the_k-mesh_deep_in_A_deep_in_B_and_at_the_lowest_place_eV": {"r²SCAN+rVV10": [3.61, 3.57, 3.42], "HSE06": [4.61, 4.56, 4.39], "with_the_walls_and_no_defect": {"r²SCAN+rVV10": 3.61, "HSE06": 4.6}}, "structure_in_r²SCAN+rVV10": {"about": "The atoms within 3.9 Å of the defect at the lowest of the wall's places, in Å from it.", "atoms": ["Nb 1.397 -0.153 1.823", "Li -0.797 -1.845 -1.128", "Nb -1.374 1.498 -1.113", "Li -1.894 -0.183 1.647", "Li 1.910 1.370 -1.062", "O -0.108 1.043 2.415", "O -2.105 -0.183 -1.580", "O -0.037 -1.558 2.152", "O 0.109 1.102 -2.423", "O 2.159 1.287 0.889", "O 0.090 2.657 -0.331", "O 2.239 -1.449 0.631", "O -2.257 1.460 0.611", "O -2.239 -1.792 0.547", "O 2.419 -0.303 -1.952", "Li 0.562 2.755 1.614", "O -0.024 -3.304 -0.076", "O 0.101 -1.720 -2.865", "Nb -1.039 -3.092 1.579", "Nb 1.020 -0.233 -3.519", "Nb 3.326 -1.688 -0.990"]}, "run_times": ["r²SCAN+rVV10 relaxation of the unit cell in our DFT code, with starts or steps proposed by the learned potential PET-MAD, and its Berry phases (10 atoms): 77 s on 8 vCPUs (AMD EPYC).", "r²SCAN+rVV10 relaxations and elastic bands of a clean wall in our DFT code, with starts or steps proposed by the learned potential PET-MAD (110 atoms): 1,343 s on 8 vCPUs (AMD EPYC).", "r²SCAN+rVV10 single points in our DFT code, with a search for lower electronic states, 3 runs (110 to 220 atoms): 279 to 1,562 s each on 16 vCPUs (AMD EPYC).", "r²SCAN+rVV10 relaxations and elastic bands of the clean wall in the defect's cell, in our DFT code, with starts or steps proposed by the learned potential PET-MAD (220 atoms): 1,283 s on 32 vCPUs (AMD EPYC).", "r²SCAN+rVV10 relaxations of the defect with the wall at one place, in our DFT code, with starts or steps proposed by the learned potential PET-MAD, 6 runs (219 atoms): 360 to 1,386 s each on 16 vCPUs (AMD EPYC, Intel Xeon).", "r²SCAN+rVV10 relaxations in our DFT code, where the defect's forms at the wall's places differed, from each other's (219 atoms): 257 s on 16 vCPUs (Intel Xeon).", "r²SCAN+rVV10 elastic bands of one step of the wall, in our DFT code, with starts or steps proposed by the learned potential PET-MAD, 3 runs (219 atoms): 3,996 to 5,659 s each on 16 vCPUs (Intel Xeon).", "r²SCAN relaxation of the unit cell in our DFT code, with starts or steps proposed by the learned potential PET-MAD, and its Berry phases (10 atoms): 94 s on 8 vCPUs (AMD EPYC).", "r²SCAN single points in our DFT code, with a search for lower electronic states, 2 runs (219 to 220 atoms): 487 to 1,752 s each on 16 vCPUs (AMD EPYC, Intel Xeon 6975P-C).", "PBEsol relaxation of the unit cell in our DFT code, with starts or steps proposed by the learned potential PET-MAD, and its Berry phases (10 atoms): 50 s on 8 vCPUs (AMD EPYC).", "PBEsol single points in our DFT code, with a search for lower electronic states, 2 runs (219 to 220 atoms): 149 to 284 s each on 16 vCPUs (AMD EPYC).", "LDA relaxation of the unit cell in our DFT code, with starts or steps proposed by the learned potential PET-MAD, and its Berry phases (10 atoms): 43 s on 8 vCPUs (AMD EPYC).", "LDA single points in our DFT code, with a search for lower electronic states, 2 runs (219 to 220 atoms): 140 to 571 s each on 16 vCPUs (AMD EPYC, Intel Xeon).", "HSE06 relaxation of the unit cell in our DFT code, with starts or steps proposed by the learned potential PET-MAD (10 atoms): 138 s on 8 vCPUs (AMD EPYC).", "HSE06 single points in our DFT code, with a search for lower electronic states (220 atoms): 99 s on one H200.", "HSE06 single points in our DFT code, with a search for lower electronic states (219 atoms): 158 s on one H100."]}